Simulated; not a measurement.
{"molecule": "RhCp(C2H4)2", "what": "The cross section and rate for the ionisation of (cyclopentadienyl)bis(ethylene)rhodium by electrons, with its polarisability, in the gas", "formula": "C9H13Rh", "ligands": {"Cp": "cyclopentadienyl", "C2H4": "ethylene"}, "about": "Each species is calculated as one molecule in vacuum, in its lowest form found. Molecules are chosen to fill series, and some have never been made.", "series": ["The ions of MCp(C2H4)2, in the gas", "The ions of Rh(C2H4)2X, in the gas", "The ions of RhCp(C2H4)ₙ, in the gas"], "method": {"structure": "The lowest form found of the neutral, a singlet, from starts that the learned potential OrbMol-v2 proposed. It was relaxed in ωB97X-D3(BJ), in PySCF.", "cross_section": "The binary-encounter-Bethe (BEB) model of Kim and Rudd (Phys. Rev. A 50, 3954), a formula with no fitted constant, on the binding and kinetic energies of Hartree–Fock orbitals from PySCF 2.15.1. Those are in def2-TZVP. The level with the largest share (97%) of the orbital that ωB97X-D3(BJ)'s ion lacks is moved to ωB97M-V's vertical ionisation energy, as is any that lies above that, and the others keep Hartree–Fock's energies, which are often too deep. The rates depend strongly on those levels, so they're rougher than the peak. It's the total over all the ions that a collision gives, but leaves out excitation followed by autoionisation. Orbitals of like energies are listed together. Atoms beyond Ne have that basis uncontracted, and SBKJC core potentials, after Huo and Kim (Chem. Phys. Lett. 319, 576). Ionisation from those cores is left out.", "on_G₀W₀'s_levels": "The same sum, on ωB97X-D3(BJ)'s orbitals in that basis, with their binding energies from PySCF's G₀W₀ (density-fitted, by analytic continuation), and with no level moved. Each estimates a band of the photoelectron spectrum, without spin–orbit coupling, though beyond about 20 eV a real band often breaks up into satellites. Levels that DFT puts deeper than 40 eV only keep DFT's energies, and are marked so. A level's make-up is Löwdin's, in the free atoms' orbitals.", "dipole_and_polarisability": "ωB97M-V without its VV10 term, in PySCF, with all electrons in x2c-TZVPPall and diffuse functions. The polarisability is the electronic part alone, from the dipole in small static fields."}, "checks_against_measurements": ["On 1 measured peak cross section of a transition metal's compound, BEB on Hartree–Fock's levels is off by 0.30 Å² (2.0%), but that is too few to judge. BEB on G₀W₀'s levels is off by 9.7%.", "The rates, and the cross sections away from the peak, aren't checked.", "On 23 measured first photoelectron bands of transition metals' compounds (mostly closed shells), G₀W₀ is off by a mean of 0.25 eV (2.6%) and at most 0.7 eV, which passes the limit of 5% that was set beforehand. Their deeper levels aren't checked.", "On 16 measured polarisabilities (of hydrides, halides, three metallocenes and OsO4), ωB97M-V is off by a mean of 0.31 Å³ (3.6%), which passes the limit of 6% that was set beforehand, as do its trends. It had no case like this one, so this counts as unchecked."], "vertical_ionisation_energy_eV": {"ωB97M-V": 7.38, "PBE0-D3(BJ)": 7.3, "r²SCAN-D4": 7.28, "B2GP-PLYP-D3(BJ)": 7.39}, "Hartree–Fock_orbitals_[binding_eV,kinetic_eV,electrons]": [[7.4, 36.8, 2, "moved to the ionisation energy"], [9.1, 30.6, 2], [10.3, 62.5, 2], [10.6, 56.2, 2], [10.7, 63.5, 2], [11.1, 49.8, 2], [11.2, 40.6, 2], [11.8, 53.9, 2], [13.2, 31.1, 2], [14.0, 28.3, 2], [14.5, 36.1, 4], [14.8, 29.2, 2], [15.1, 34.1, 2], [15.6, 33.8, 4], [16.0, 33.2, 2], [16.4, 26.4, 2], [17.7, 25.6, 2], [19.5, 26.9, 2], [20.2, 35.7, 4], [21.4, 34.6, 2], [21.9, 32.8, 2], [26.3, 41.3, 4], [27.7, 38.8, 4], [32.0, 38.3, 2], [64.1, 64.9, 6], [101.6, 43.3, 2], [305.7, 435.9, 18]], "BEB_cross_section_Å²": {"8 eV": 0.151, "10 eV": 0.803, "12 eV": 2.08, "15 eV": 4.69, "20 eV": 10.1, "30 eV": 18.3, "50 eV": 25.2, "70 eV": 26.7, "100 eV": 26.1, "200 eV": 20.9, "500 eV": 12.3, "1000 eV": 7.5}, "its_peak": {"eV": 75, "Å²": 26.7}, "BEB_rate_coefficient_for_Maxwellian_electrons_m³_per_s": {"kT = 2 eV": {"value": 1.2e-15, "with_the_methods'_highest_and_lowest_ionisation_energies": [1.2e-15, 1.2e-15]}, "kT = 3 eV": {"value": 7.3e-15, "with_the_methods'_highest_and_lowest_ionisation_energies": [7.2e-15, 7.4e-15]}, "kT = 5 eV": {"value": 4e-14, "with_the_methods'_highest_and_lowest_ionisation_energies": [4e-14, 4e-14]}, "kT = 10 eV": {"value": 1.9e-13, "with_the_methods'_highest_and_lowest_ionisation_energies": [1.9e-13, 1.9e-13]}}, "on_G₀W₀'s_levels": {"G₀W₀_levels_[binding_eV,kinetic_eV,electrons,make-up]": [[7.3, 40.1, 2, "78% C 2p"], [8.0, 69.7, 2, "86% Rh 4d"], [8.4, 67.0, 2, "74% Rh 4d"], [9.0, 32.3, 2, "95% C 2p"], [9.0, 62.1, 2, "73% Rh 4d, 20% C 2p"], [10.1, 48.4, 2, "51% C 2p, 43% Rh 4d"], [10.5, 35.8, 2, "80% C 2p"], [10.7, 44.4, 2, "67% C 2p, 27% Rh 4d"], [12.0, 31.8, 2, "49% C 2p, 44% H 1s"], [12.8, 28.7, 2, "53% C 2p, 43% H 1s"], [13.2, 36.8, 4, "76% C 2p"], [13.5, 30.4, 2, "83% C 2p"], [13.9, 34.6, 4, "70% C 2p, 24% H 1s"], [14.3, 31.8, 2, "67% C 2p, 21% H 1s"], [14.3, 35.3, 2, "60% C 2p, 23% H 1s"], [14.9, 27.1, 2, "67% C 2p, 29% H 1s"], [16.0, 25.2, 2, "64% C 2p, 26% H 1s"], [17.6, 27.0, 2, "54% C 2p, 28% H 1s"], [18.0, 36.6, 4, "47% C 2p, 26% C 2s"], [18.8, 35.5, 2, "35% C 2s, 34% H 1s"], [19.2, 33.6, 2, "36% H 1s, 35% C 2s"], [22.6, 42.1, 4, "55% C 2s, 29% C 2p"], [23.6, 39.7, 4, "62% C 2s, 21% H 1s"], [27.0, 38.9, 2, "62% C 2s, 25% C 2p"], [56.4, 65.2, 6, "98% Rh 4p", "DFT's"], [89.8, 43.9, 2, "95% Rh 4s", "DFT's"], [279.8, 435.5, 18, "99% C 1s", "DFT's"]], "BEB_cross_section_Å²": {"8 eV": 0.157, "10 eV": 1.38, "12 eV": 3.35, "15 eV": 7.06, "20 eV": 13.8, "30 eV": 23.3, "50 eV": 30.5, "70 eV": 31.8, "100 eV": 30.7, "200 eV": 24.2, "500 eV": 14.2, "1000 eV": 8.57}, "its_peak": {"eV": 70, "Å²": 31.8}, "BEB_rate_coefficient_for_Maxwellian_electrons_m³_per_s": {"kT = 2 eV": 1.8e-15, "kT = 3 eV": 1.1e-14, "kT = 5 eV": 5.5e-14, "kT = 10 eV": 2.5e-13}, "agreement": "Its first level, at 7.33 eV, is 1% below ωB97M-V's vertical ionisation energy without its spin–orbit shift. Its peak is 19% above that on Hartree–Fock's levels, and its rate at kT = 3 eV is 48% above theirs."}, "in_ωB97M-V": {"dipole_moment_D": 0.7, "mean_polarisability_Å³": 20.2}, "atoms_in_ωB97X-D3(BJ)_Å": "Rh 0.000 0.000 0.000; C 0.157 -2.210 0.013; C 1.192 -1.736 -0.869; C 2.073 -0.937 -0.112; C 1.584 -0.907 1.242; C 0.438 -1.754 1.334; H -0.666 -2.865 -0.275; H 1.265 -1.943 -1.936; H 2.951 -0.412 -0.486; H 2.057 -0.381 2.072; H -0.129 -1.983 2.235; C -1.268 0.390 -1.636; C -2.044 0.099 -0.490; H -1.205 1.416 -2.010; H -1.125 -0.377 -2.404; H -2.504 -0.888 -0.377; H -2.580 0.901 0.025; C 0.529 2.037 0.016; C -0.254 1.738 1.156; H 0.101 2.614 -0.808; H 1.616 2.135 0.114; H -1.290 2.082 1.211; H 0.227 1.612 2.131", "run_times": ["ωB97X-D3(BJ) relaxations of a neutral species, with its vibrations, and its single points in four functionals and with spin–orbit coupling, and its ions at that structure, its Hartree–Fock orbitals and its dipole in small fields, in PySCF (23 atoms): 1,231 s on 16 vCPUs (AMD EPYC).", "ωB97X-D3(BJ) single points of a neutral and its cation, with the neutral's Hartree–Fock orbitals and G0W0 levels, in PySCF (23 atoms): 269 s on 16 vCPUs (Intel Xeon)."]}